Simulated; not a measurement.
{"formula": "Fe2As", "space_group": "P4/nmm", "property": "sound speeds, the Debye temperature, and rough estimates of the thermal conductivity", "method": {"name": "Christoffel's equation for sound, starting from the crystal as relaxed in OFR2", "program": "VASP 6.6.1", "in_general": "The elastic constants, from strained cells in the ground state's own method, give the speeds and the Debye temperature. Cahill's model gives the conductivity of a glass, and Slack's formula a rough one for the crystal, with no scattering calculated and the anharmonicity guessed from Poisson's ratio. In our test on 51 measured crystals, with r²SCAN's elastic constants, Slack's was typically off by a factor of 2.6, either way. The ground state's own program gives the stresses. Our own scripts fit the elastic constants to them, and apply the published formulas."}, "structure": {"origin_choice": 2, "cell": {"a": 3.751, "c": 5.573}, "sites": [["Fe", "2a", 0.75, 0.25, 0], ["Fe", "2c", 0.25, 0.25, 0.2952], ["As", "2c", 0.25, 0.25, 0.7275]], "relaxed_in": "OFR2", "starting_structure": "a measured one from the Crystallography Open Database"}, "values": {"longitudinal_sound_speed_of_a_polycrystal_in_km/s": null, "shear_sound_speed_of_a_polycrystal_in_km/s": null, "Debye_mean_of_the_sound_speeds_in_km/s": null, "highest_sound_speed_in_any_direction_in_km/s": null, "lowest_sound_speed_in_any_direction_in_km/s": null, "acoustic_impedance_of_a_polycrystal_in_MRayl": null, "Debye_temperature_from_the_elastic_constants_in_K": null, "least_lattice_thermal_conductivity_at_300_K_by_Cahill's_model_in_W/(m_K)": null, "lattice_thermal_conductivity_at_300_K_by_Slack's_formula_in_W/(m_K)": null}, "notes_on_the_results": {"notes": ["Sound, from the elastic constants by VASP's OFR2: not settled, since a strained cell's calculation failed."]}, "run_times": {"this_calculation": ["The learned potential PET-OMat, finite-difference Hessian to precondition DFT's relaxation (12 atoms): 13 s on 4 vCPUs (AMD EPYC).", "VASP, OFR2 relaxation in a fixed cell for the elastic constants, unfinished (12 atoms, 1,350 k-points, spin-polarised): 10 h on 32 vCPUs (Intel Xeon).", "Together these used 320 vCPU-hours."]}}